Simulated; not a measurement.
{"formula": "Fe2Pd3Pt3", "space_group": "Pmmm", "property": "Bader charges", "method": {"name": "r²SCAN, with Bader's analysis of the density", "program": "our DFT code", "known_error": "In our tests on over 100 crystals, our DFT code's and VASP's mean charges of an element differed by 0.01 e in the median, and by about 0.3 e at most, in perchlorates, where our DFT code's match a calculation with all the electrons."}, "notes": ["Sites are numbered by element in the order of the structure's list, and are given only where an element's atoms differ by 0.05 e or more.", "A Bader charge is not an oxidation state: in a salt it's usually smaller, and in an alloy it also counts how the atoms share the space.", "Our own script averages the atoms' charges, and gives any maximum of the density on a bond between two like atoms of a non-metal or metalloid to those atoms.", "Electrons between the atoms, as in an electride, count as an atom's unless the density has a maximum there.", "The values leave out spin–orbit coupling.", "The remaining notes are on the crystal's structure and ground state.", "r²SCAN puts the magnetic metals Cr, Fe and Co too low in energy beside many of their compounds, so one that has been made can seem unstable, most of all where that element is among its competing phases.", "r²SCAN can give a metal moments that are too large, or that the real one lacks, and can choose the wrong order."], "caution": "The crystal's structure or ground state is in some doubt; see the notes after the results.", "structure": {"cell": {"a": 3.866, "b": 3.905, "c": 7.706}, "sites": [["Fe", "2q", 0, 0, 0.2502], ["Pd", "1e", 0, 0.5, 0], ["Pd", "2t", 0.5, 0.5, 0.249], ["Pt", "1b", 0.5, 0, 0], ["Pt", "1d", 0.5, 0, 0.5], ["Pt", "1g", 0, 0.5, 0.5]], "relaxed_in": "r²SCAN", "starting_structure": "a calculated one from the Alexandria database"}, "values": {"mean_charges_e": {"Fe": 0.96, "Pd": -0.14, "Pt": -0.5}, "charges_of_unlike_sites_e": {"Pd1": -0.18, "Pd2": -0.13, "Pt1": -0.57, "Pt2": -0.46, "Pt3": -0.45}, "mean_basin_volumes_Å3": {"Fe": 10.1, "Pd": 14.8, "Pt": 17.3}}, "ground_state": {"method": "r²SCAN", "program": "our DFT code", "energy_above_hull_meV_per_atom": 5, "magnetic_order": "ferromagnetic", "kind_of_order_is_decided_in_this_method": false}, "notes_on_the_results": {"notes": ["The remaining notes are on the crystal's structure and ground state.", "The magnetic order is undecided, since the lowest states are too close to rank with confidence."]}, "run_times": {"this_property": ["Our DFT code, r²SCAN single point with Bader charges (8 atoms, 800 k-points, spin-polarised): 40 s on 16 vCPUs (AMD EPYC)."]}}